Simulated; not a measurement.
{"formula": "Ag2SiSe3", "space_group": "P2_1/c", "property": "lattice thermal conductivity", "of": {"temperature_K": 600}, "method": {"name": "the phonons' Boltzmann equation with three-phonon, four-phonon and isotope scattering, and wave-like tunnelling between branches, on forces from r²SCAN", "program": "The DFT code, phono3py 4.13 and FourPhonon 1.3, with our own scripts for the force constants", "known_error": "In our tests near 300 K, some in PBEsol, crystals that were too anharmonic for this method or had imaginary modes came out at 0.3 to 4 times the measured value."}, "notes": ["The crystal is taken as perfectly ordered, and any mixing of its elements on one kind of site, as in a solid solution, would usually lower the conductivity, and greatly if their masses differ widely.", "An element's sites are numbered in the order in which the structure lists them.", "Wavevectors q are in the reciprocal axes of the conventional cell.", "The remaining notes are on the crystal's structure and ground state.", "r²SCAN puts Cu's and Ag's filled d levels too high, so such a compound's gap is typically 0.6 to 1.1 eV too narrow, and can close."], "caution": "Some of these results are doubtful; see the notes after them.", "structure": {"cell": {"a": 6.865, "b": 6.967, "c": 13.838, "beta": 117.86}, "sites": [["Ag", "4e", 0.013, 0.1344, 0.3654], ["Ag", "4e", 0.266, 0.5412, 0.7605], ["Si", "4e", 0.341, 0.6551, 0.4993], ["Se", "4e", 0.0387, 0.7473, 0.8476], ["Se", "4e", 0.3448, 0.1772, 0.0239], ["Se", "4e", 0.3874, 0.6964, 0.1523]], "relaxed_in": "r²SCAN", "starting_structure": "a guess, made by putting other elements into another crystal's structure, and relaxing or resizing it with learned potentials"}, "values": {"conductivity_W_per_m_K": null}, "ground_state": {"method": "r²SCAN", "program": "dft", "energy_above_hull_meV_per_atom": 18, "magnetic_order": "none"}, "notes_on_the_results": {"notes": ["The conductivity isn't settled, since in displacements as large as thermal motion's at 600 K the cubic forces are 30.1% of the harmonic ones, and we trust force constants of the lattice at rest only up to 30%. The fitted force constants give no imaginary phonon.", "Its phonons' widths are on average 39.9% of their frequencies, counting none as over 100%, where we trust this perturbation theory only up to 8%. Without four-phonon scattering, whose calculated rates are unsure once they are so high, the mean width would be 20.8%. The solution itself came to 0.27 W/(m K), as a mean over directions. That and the figures below may be far off, and count as no values. In our tests, crystals that were too anharmonic mostly came out at 0.4 to 0.9 times their measured conductivities, but CuI at 4 times. The force constants were fitted to the forces in 70 randomly displaced supercells, with Born charges found by perturbation theory with r²SCAN.", "By direction, the solution came to 0.28 W/(m K) along a, 0.29 along b and 0.24 along c, and its principal values are 0.23, 0.28 and 0.29. The lowest lies 6° from the normal to a and b.", "The heat capacity is 1.67 MJ/(m³ K). In displacements as large as classical thermal motion's, the cubic forces are 30% of the harmonic ones. The strongest bonds set that figure, which says little of a loosely held atom. Over all the modes, most of which carry little heat, the phonons' widths are on average 39.9% of their frequencies, and would be 20.8% without four-phonon scattering. Four-phonon collisions make 46% of the scattering of those that carry the heat.", "Half of the heat is carried by phonons below 19 cm⁻¹, and nine tenths below 436, in a spectrum that reaches 461 and whose widest gap runs from 227 to 315. Half is carried by free paths of over 1.9 nm, in modes that hold 0.34% of the heat capacity. Half is carried by phonons that are faster than 1.3 km/s, and half by those that live longer than 1.2 ps. These medians follow whichever modes still carry the heat, so more scattering can raise them.", "By frequency, in steps of 50 cm⁻¹ from zero, the shares of the heat are 66, 9, 5, 2, 0, 0, 0, 2 and 11%, with 4% above 450. By branch, counted from the lowest at each wavevector, the first 6 carry 24, 27, 7, 1, 1 and 1%, and the other 66 together 40%.", "These are the 8 modes with the largest shares of the heat on this mesh of 189 wavevectors, each with its number of equivalent wavevectors, its frequency, speed and lifetime, and their joint share: branch 1 at q = (0, 1/7, 0), ×2, 10 cm⁻¹, 1.4 km/s, 7.3 ps, 5.0%; branch 2 at q = (0, 1/7, 0), ×2, 11 cm⁻¹, 1.4 km/s, 6.3 ps, 4.4%; branch 2 at q = (1/9, 1/7, 0), ×4, 15 cm⁻¹, 1.5 km/s, 3.2 ps, 3.8%; branch 2 at q = (0, 0, 1/3), ×2, 14 cm⁻¹, 1.4 km/s, 4.7 ps, 3.7%; branch 1 at q = (1/9, 0, −1/3), ×2, 12 cm⁻¹, 1.3 km/s, 5.3 ps, 3.6%; branch 2 at q = (1/9, 0, −1/3), ×2, 13 cm⁻¹, 1.4 km/s, 4.0 ps, 3.5%; branch 1 at q = (1/9, 1/7, 0), ×4, 13 cm⁻¹, 1.3 km/s, 3.4 ps, 3.1%; branch 3 at q = (1/9, 0, 0), ×2, 19 cm⁻¹, 2.6 km/s, 1.6 ps, 3.1%. The modes nearest Γ also stand for the longer waves that the mesh misses, so their shares, and those of the lowest frequencies, depend on the mesh. The four-phonon rates are sampled at random, so the lifetime and share of a mode that is scattered mostly that way can be far off.", "It would be 17% higher without four-phonon scattering, the same with one isotope of each element, and the same by relaxation times. Tunnelling between modes gives 85% of it, or 0.23 W/(m K), which is left out of the shares of the heat above. Our own correction for the longest sound waves, which phono3py's mesh samples poorly, gives 3% of the conductivity. In grains of 100 nm, whose walls scatter every phonon, it is 0.26 W/(m K), or 96% as much. That includes 0.23 W/(m K) of tunnelling, which was calculated again with the walls' scattering added to the modes' widths. Of the heat in those grains, tunnelling aside, half is carried below 21 cm⁻¹ and nine tenths below 436, and the lowest three branches carry 56%. With tunnelling, the conductivity within such a grain is 0.28 W/(m K) along a, 0.29 along b and 0.24 along c. Tunnelling isn't calculated again for the mean values without four-phonon scattering and with one isotope of each element, but is held at 0.23 W/(m K).", "By the fitted force constants, the lowest optical mode at Γ is 28 cm⁻¹, with 89% of its kinetic energy on Ag (72% on Ag1 and 18% on Ag2) and 10% on Se; and the lowest mode of the waves that double the cell, at q = (0, 0, 1/2), is 20 cm⁻¹, with 59% of its kinetic energy on Ag (34% on Ag2 and 25% on Ag1) and 37% on Se (14% on Se1 and 12% on Se3). Under 40 cm⁻¹ the fit can be off by tens of cm⁻¹, and can hide a weak instability. A mode can be low because its atoms are heavy, so these shares needn't show which atom is held most loosely.", "At 600 K its phonons are strongly damped. Heat then also shifts their frequencies, which is left out, and can change the value by a third or more.", "A separate calculation of its harmonic spectrum, by frozen waves, found no imaginary mode at its own wavevectors.", "The remaining notes are on the crystal's structure and ground state.", "An estimate puts this formula's other structure higher. It rests on a stored DFT result in the DFT code's r²SCAN+rVV10, shifted by a fit to the scale of the DFT code's r²SCAN. Only the shift depends on a structure that a learned potential relaxed."]}, "run_times": {"this_property": ["Drawing of randomly displaced supercells: 2 s on 4 vCPUs (Intel Xeon).", "r²SCAN single point, 74 runs: from 18 s (96 atoms, 3 k-points) to 91 s (120 atoms, 2×2×2 k-mesh) on 16 vCPUs, summing to 52 min.", "r²SCAN DFPT permittivity and Born charges with their ground state (24 atoms, 48 k-points, further k-points of its own for the field's response): 5.1 min on 16 vCPUs (AMD EPYC).", "phono3py and FourPhonon, phonon Boltzmann transport with three-phonon scattering and randomly sampled four-phonon processes, after a fit of force constants to given forces (24 atoms, 189 three-phonon q-points): 5.8 min on 16 vCPUs (AMD EPYC).", "Together these used 17 vCPU-hours."]}}